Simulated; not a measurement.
{"material": "Zn(0001) on LaScO₃(100) (orthorhombic perovskite structure)", "family": "metal films on oxides and halides", "design": {"metal": "Zn(0001)", "substrate": "LaScO3(100)"}, "interface": "Zn(0001) on LaScO₃(100) (orthorhombic perovskite structure)", "metal_structure": "hcp", "model": "A clean film on a clean face, at 0 K. It is strained to a common cell with at least six of its atoms to a layer, and never to a smaller one or a multiple of that, even where the two lattices match, so it usually meets the face at many different sites. The work of adhesion is the work to part them, or twice the metal's surface energy if that is less. The contact angle follows from it by the Young–Dupré equation.", "method": "r²SCAN+rVV10 with PAW at 450 eV, in the DFT code. The learned potential PET-MAD searched for the face's reconstruction and the film's placing, and DFT relaxed the lowest that it found, with the ceramic's lower half held and the film's outer layers rigid. There is no dipole correction. The metal's surface energy is for the film's own strain, by r²SCAN+rVV10, with its own PAW datasets and a smooth cutoff centred on 360 eV. The crystal was strained in the plane as the film is, and its planes' spacing was relaxed. A slab of eight such planes, with one cell in the plane and so no room to reconstruct, was relaxed along its normal, and counted from that crystal. Left free, its planes had moved sideways by under 0.5 Å. With no strain that method gives 0.58 J/m², against 0.58 at 450 eV in the DFT code. Each material's crystal, the ceramic's surface energy and an insulator's band edges were calculated once beforehand, and aren't among this design's timed runs. The crystals and edges are from the DFT code, and a surface energy whose method isn't given above is from the DFT code.", "check_against_measurements": {"summary": "The work of adhesion was compared with published wetting, mostly read at second hand (Harding 1970, Ogino 1973, Li 1992, Gladkikh 2015, and others). Nearly all is of liquid drops, whose works were divided by 0.78, the median ratio of the liquids' measured tensions to the calculated surface energies. On 46 pairs, changes were 0.73 J/m² off, against 0.84 for predicting none, but changes of substrate alone were no better than predicting none, and Fe, Co and Ni on silica came out about 1 J/m² too low. So the least change is supported only for a change of metal. A single contact angle, fitted to all pairs, does better, at 0.60. Pairs that reacted in the laboratory were left out, though some are allowed here, such as Ti on MgO. The angle was not scored, and the height and the barrier are unchecked. Three pairs that were found later, on Y₂O₃ and BaTiO₃, were missed by 0.4 to 0.6 J/m², and leave those figures nearly as they are. Only 16 of the listed crystals were compared, so the rest are unchecked, as are films of Sb, Bi and compounds.", "properties": {"work of adhesion": {"bar": "missed, with an error in a change of 0.73 J/m² where at most 0.45 was allowed, and 73% of signs right where 80% were needed", "least_change_taken_as_resolved": "0.8 J/m²"}}, "failed": {"a work of adhesion's change between two substrates": "an error in a change of 0.68 J/m², against a bar of 0.45 and 0.60 for predicting no change"}}, "caution": "Some of these results are doubtful; see the notes after them.", "work_of_adhesion_J_per_m2": 0.78, "work_to_part_J_per_m2": 0.78, "work_to_part_before_sides_relax_J_per_m2": 1.03, "work_to_part_by_PET_MAD_J_per_m2": 0.57, "given_back_as_sides_relax_J_per_m2": {"film": 0.15, "ceramic": 0.1}, "contact_angle_degrees": 81, "metal_surface_energy_J_per_m2": 0.68, "ceramic_surface_energy_mean_of_both_faces_J_per_m2": 1.45, "first_layer_above_highest_ceramic_atom_angstrom": 2.31, "first_layer_to_nearest_ceramic_atom": {"Zn–O": {"least_angstrom": 2.04, "mean_angstrom": 3.0, "film_atoms": 22, "film_atoms_near_the_least": 6, "near_means_within_angstrom": 0.35}, "Zn–La": {"least_angstrom": 3.28, "mean_angstrom": 3.8, "film_atoms": 22, "film_atoms_near_the_least": 10, "near_means_within_angstrom": 0.35}, "Zn–Sc": {"least_angstrom": 3.18, "mean_angstrom": 3.86, "film_atoms": 22, "film_atoms_near_the_least": 5, "near_means_within_angstrom": 0.35}}, "in_the_top_angstrom_of_a_cell_of_the_bare_face": "4 O, 1 La and 2 Sc", "area_angstrom2": 137.2, "film_principal_strains": [0.0564, -0.0053], "angle_as_laid_between_film_shortest_in_plane_bond_and_face_shortest_repeat_degrees": 15.9, "k_mesh": [3, 2, 1], "electron_barrier_with_HSE06_edges_eV": 2.32, "ceramic_HSE06_gap_on_its_mesh_eV": 5.86, "barrier_range_over_the_middle_atoms_eV": 0.25, "barrier_definition": "The bulk's HSE06 conduction edge, lined up on the electrostatic potential at the slab's middle atoms, less the slab's r²SCAN+rVV10 Fermi level. The range is the span of those atoms' line-ups. That span is between single sites of a thin, relaxed slab, and isn't the mean's error. In 173 test designs the innermost atoms alone moved the mean by at most about 0.25 eV.", "bulk_HSE06_and_r2SCAN_edges_seconds_on_16_CPUs": 309, "crystals": ["LaScO₃ is indexed in Pnma, with a = 5.776 Å, b = 8.071 Å, c = 5.665 Å, as DFT relaxed it. It started from the Crystallography Open Database's entry 1532823, which PET-MAD relaxed first."], "structure_relaxed_by_PET_MAD": {"cell_angstrom": [[-8.071, 5.665, 0.0], [-8.071, -11.329, 0.0], [0.0, 0.0, 30.962]], "elements": ["O", "O", "O", "O", "O", "O", "La", "La", "La", "O", "O", "O", "Sc", "Sc", "Sc", "Sc", "Sc", "Sc", "O", "O", "O", "La", "La", "La", "O", "O", "O", "O", "O", "O", "O", "O", "O", "O", "O", "O", "La", "La", "La", "O", "O", "O", "Sc", "Sc", "Sc", "Sc", "Sc", "Sc", "O", "O", "O", "La", "La", "La", "O", "O", "O", "O", "O", "O", "O", "O", "O", "O", "O", "O", "La", "La", "La", "O", "O", "O", "Sc", "Sc", "Sc", "Sc", "Sc", "Sc", "O", "O", "O", "La", "La", "La", "O", "O", "O", "O", "O", "O", "O", "O", "O", "O", "O", "O", "La", "La", "La", "O", "O", "O", "Sc", "Sc", "Sc", "Sc", "Sc", "Sc", "O", "O", "O", "La", "La", "La", "O", "O", "O", "O", "O", "O", "Zn", "Zn", "Zn", "Zn", "Zn", "Zn", "Zn", "Zn", "Zn", "Zn", "Zn", "Zn", "Zn", "Zn", "Zn", "Zn", "Zn", "Zn", "Zn", "Zn", "Zn", "Zn", "Zn", "Zn", "Zn", "Zn", "Zn", "Zn", "Zn", "Zn", "Zn", "Zn", "Zn", "Zn", "Zn", "Zn", "Zn", "Zn", "Zn", "Zn", "Zn", "Zn", "Zn", "Zn", "Zn", "Zn", "Zn", "Zn", "Zn", "Zn", "Zn", "Zn", "Zn", "Zn", "Zn", "Zn", "Zn", "Zn", "Zn", "Zn", "Zn", "Zn", "Zn", "Zn", "Zn", "Zn", "Zn", "Zn", "Zn", "Zn", "Zn", "Zn", "Zn", "Zn", "Zn", "Zn", "Zn", "Zn", "Zn", "Zn", "Zn", "Zn", "Zn", "Zn", "Zn", "Zn", "Zn", "Zn"], "positions_angstrom": [[-12.227, -4.773, 5.501], [-4.155, 0.891, 5.501], [-4.155, -4.773, 5.501], [-7.952, -10.438, 5.5], [-7.952, 0.891, 5.5], [-7.952, -4.773, 5.5], [-10.09, 0.109, 6.211], [-10.09, -5.555, 6.211], [-2.018, 0.109, 6.211], [-6.054, -7.992, 6.114], [-6.054, 3.338, 6.114], [-6.054, -2.327, 6.114], [-7.97, -2.997, 6.434], [-7.97, -8.661, 6.434], [-7.97, 2.668, 6.434], [-12.209, -2.997, 6.433], [-4.138, 2.668, 6.433], [-4.138, -2.997, 6.433], [-10.09, -3.208, 6.499], [-10.09, -8.872, 6.499], [-10.09, 2.457, 6.499], [-14.126, -5.694, 6.536], [-6.055, -0.03, 6.536], [-6.055, -5.694, 6.536], [-11.725, -1.199, 7.526], [-11.725, -6.863, 7.526], [-3.653, -1.199, 7.526], [-8.454, -1.199, 7.526], [-8.454, -6.863, 7.526], [-8.454, 4.466, 7.526], [-12.518, -3.946, 8.154], [-4.447, 1.719, 8.154], [-4.447, -3.946, 8.154], [-7.659, -9.612, 8.153], [-7.659, 1.718, 8.153], [-7.659, -3.947, 8.153], [-10.09, -2.731, 8.971], [-10.09, -8.396, 8.971], [-2.019, -2.731, 8.971], [-6.054, -6.23, 9.076], [-14.125, -6.23, 9.076], [-6.054, -0.566, 9.076], [-8.049, -5.694, 9.234], [-8.049, 5.636, 9.234], [-8.049, -0.029, 9.234], [-12.13, -5.694, 9.233], [-4.059, -0.029, 9.233], [-4.059, -5.694, 9.233], [-10.09, -5.135, 9.326], [-2.018, 0.529, 9.326], [-10.09, 0.529, 9.326], [-14.125, -2.891, 9.602], [-6.054, 2.774, 9.602], [-6.054, -2.891, 9.602], [-11.69, -1.675, 10.446], [-11.69, -7.339, 10.446], [-3.618, -1.675, 10.446], [-8.489, -1.675, 10.446], [-8.489, -7.339, 10.446], [-8.489, 3.99, 10.446], [-12.487, -4.518, 11.016], [-4.433, 1.148, 11.002], [-4.43, -4.514, 11.005], [-7.676, -10.181, 11.005], [-7.675, 1.147, 11.013], [-7.687, -4.516, 11.006], [-10.082, -0.052, 11.82], [-10.093, -5.701, 11.818], [-2.023, -0.044, 11.812], [-6.056, -7.957, 12.014], [-6.058, 3.372, 12.021], [-6.047, -2.298, 12.042], [-8.082, -2.843, 12.197], [-8.083, -8.498, 12.174], [-8.082, 2.827, 12.176], [-12.101, -2.835, 12.195], [-4.034, 2.825, 12.176], [-4.015, -2.837, 12.176], [-10.094, -3.373, 12.418], [-10.095, -9.044, 12.358], [-10.083, 2.28, 12.378], [-14.123, -5.577, 12.428], [-6.047, 0.085, 12.448], [-6.065, -5.582, 12.428], [-11.709, -1.086, 13.28], [-11.708, -6.75, 13.287], [-3.634, -1.092, 13.292], [-8.452, -1.087, 13.286], [-8.495, -6.761, 13.296], [-8.474, 4.58, 13.272], [-12.524, -3.95, 13.99], [-4.456, 1.692, 13.938], [-4.406, -3.96, 13.956], [-7.66, -9.606, 13.945], [-7.682, 1.692, 13.986], [-7.641, -3.987, 13.937], [-10.122, -2.851, 14.871], [-10.108, -8.485, 14.784], [-10.045, 2.777, 14.828], [-6.076, -6.126, 14.852], [-14.131, -6.122, 14.847], [-6.029, -0.463, 14.887], [-8.168, -5.745, 14.999], [-8.158, 5.612, 14.954], [-8.141, -0.139, 15.01], [-12.05, -5.763, 14.996], [-3.924, -0.078, 14.996], [-12.032, -0.085, 14.974], [-10.112, -5.135, 15.203], [-2.01, 0.565, 15.186], [-10.076, 0.474, 15.199], [-6.09, -8.398, 15.387], [-6.08, 2.918, 15.367], [-5.995, -2.754, 15.306], [-11.974, -1.837, 15.996], [-11.962, -7.584, 15.96], [-3.711, -1.844, 16.02], [-8.201, -1.973, 15.946], [-8.345, -7.521, 16.015], [-8.271, 3.86, 15.983], [-16.121, 3.156, 17.885], [-14.154, 0.882, 18.28], [-12.195, -1.263, 17.914], [-10.422, -3.2, 18.656], [-16.696, 0.557, 18.509], [-14.635, -1.725, 18.666], [-13.005, -3.824, 18.525], [-19.22, -0.043, 18.544], [-17.111, -2.062, 17.917], [-15.594, -4.378, 18.441], [-13.75, -6.345, 18.549], [-19.881, -2.511, 17.884], [-18.196, -4.508, 18.171], [-16.291, -6.95, 17.894], [-14.463, -8.872, 18.628], [-20.729, -5.108, 18.474], [-19.245, -7.359, 17.925], [-17.149, -9.374, 18.536], [-23.331, -5.692, 18.516], [-21.716, -7.85, 18.655], [-19.692, -10.01, 18.467], [-9.762, -0.614, 18.635], [-9.364, -2.188, 20.863], [-15.575, 1.469, 20.779], [-13.75, -0.589, 20.844], [-11.966, -2.656, 20.733], [-18.113, 0.851, 20.856], [-16.326, -1.191, 20.633], [-14.5, -3.257, 20.834], [-12.631, -5.31, 20.847], [-18.85, -1.791, 20.555], [-17.061, -3.806, 20.744], [-15.28, -5.8, 20.807], [-13.36, -7.859, 20.832], [-19.568, -4.289, 20.807], [-17.78, -6.385, 20.01], [-16.003, -8.3, 20.774], [-22.157, -4.742, 20.806], [-20.312, -6.806, 20.683], [-18.556, -8.814, 20.824], [-16.692, -10.903, 20.848], [-22.967, -7.289, 20.864], [-13.037, 1.944, 20.76], [-11.207, -0.093, 20.833], [-15.963, 2.995, 23.092], [-14.129, 0.935, 23.092], [-12.294, -1.125, 23.092], [-10.46, -3.184, 23.092], [-16.697, 0.42, 23.092], [-14.862, -1.64, 23.092], [-13.028, -3.699, 23.092], [-19.265, -0.095, 23.092], [-17.431, -2.154, 23.092], [-15.596, -4.214, 23.092], [-13.762, -6.274, 23.092], [-19.999, -2.669, 23.092], [-18.164, -4.729, 23.092], [-16.33, -6.789, 23.092], [-14.496, -8.849, 23.092], [-20.733, -5.244, 23.092], [-18.898, -7.304, 23.092], [-17.064, -9.364, 23.092], [-23.301, -5.759, 23.092], [-21.466, -7.819, 23.092], [-19.632, -9.879, 23.092], [-9.726, -0.61, 23.092], [-9.359, -2.154, 25.462], [-15.596, 1.45, 25.462], [-13.762, -0.61, 25.462], [-11.927, -2.669, 25.462], [-18.164, 0.935, 25.462], [-16.33, -1.125, 25.462], [-14.496, -3.184, 25.462], [-12.661, -5.244, 25.462], [-18.898, -1.64, 25.462], [-17.064, -3.699, 25.462], [-15.229, -5.759, 25.462], [-13.395, -7.819, 25.462], [-19.632, -4.214, 25.462], [-17.798, -6.274, 25.462], [-15.963, -8.334, 25.462], [-22.2, -4.729, 25.462], [-20.366, -6.789, 25.462], [-18.531, -8.849, 25.462], [-16.697, -10.909, 25.462], [-22.934, -7.304, 25.462], [-13.028, 1.965, 25.462], [-11.194, -0.095, 25.462]]}, "structure_relaxed_by_DFT": {"cell_angstrom": [[-8.071, 5.665, 0.0], [-8.071, -11.329, 0.0], [0.0, 0.0, 30.962]], "elements": ["O", "O", "O", "O", "O", "O", "La", "La", "La", "O", "O", "O", "Sc", "Sc", "Sc", "Sc", "Sc", "Sc", "O", "O", "O", "La", "La", "La", "O", "O", "O", "O", "O", "O", "O", "O", "O", "O", "O", "O", "La", "La", "La", "O", "O", "O", "Sc", "Sc", "Sc", "Sc", "Sc", "Sc", "O", "O", "O", "La", "La", "La", "O", "O", "O", "O", "O", "O", "O", "O", "O", "O", "O", "O", "La", "La", "La", "O", "O", "O", "Sc", "Sc", "Sc", "Sc", "Sc", "Sc", "O", "O", "O", "La", "La", "La", "O", "O", "O", "O", "O", "O", "O", "O", "O", "O", "O", "O", "La", "La", "La", "O", "O", "O", "Sc", "Sc", "Sc", "Sc", "Sc", "Sc", "O", "O", "O", "La", "La", "La", "O", "O", "O", "O", "O", "O", "Zn", "Zn", "Zn", "Zn", "Zn", "Zn", "Zn", "Zn", "Zn", "Zn", "Zn", "Zn", "Zn", "Zn", "Zn", "Zn", "Zn", "Zn", "Zn", "Zn", "Zn", "Zn", "Zn", "Zn", "Zn", "Zn", "Zn", "Zn", "Zn", "Zn", "Zn", "Zn", "Zn", "Zn", "Zn", "Zn", "Zn", "Zn", "Zn", "Zn", "Zn", "Zn", "Zn", "Zn", "Zn", "Zn", "Zn", "Zn", "Zn", "Zn", "Zn", "Zn", "Zn", "Zn", "Zn", "Zn", "Zn", "Zn", "Zn", "Zn", "Zn", "Zn", "Zn", "Zn", "Zn", "Zn", "Zn", "Zn", "Zn", "Zn", "Zn", "Zn", "Zn", "Zn", "Zn", "Zn", "Zn", "Zn", "Zn", "Zn", "Zn", "Zn", "Zn", "Zn", "Zn", "Zn", "Zn", "Zn"], "positions_angstrom": [[-12.227, -4.773, 5.501], [-4.155, 0.891, 5.501], [-4.155, -4.773, 5.501], [-7.952, -10.438, 5.5], [-7.952, 0.891, 5.5], [-7.952, -4.773, 5.5], [-10.09, 0.109, 6.211], [-10.09, -5.555, 6.211], [-2.018, 0.109, 6.211], [-6.054, -7.992, 6.114], [-6.054, 3.338, 6.114], [-6.054, -2.327, 6.114], [-7.97, -2.997, 6.434], [-7.97, -8.661, 6.434], [-7.97, 2.668, 6.434], [-12.209, -2.997, 6.433], [-4.138, 2.668, 6.433], [-4.138, -2.997, 6.433], [-10.09, -3.208, 6.499], [-10.09, -8.872, 6.499], [-10.09, 2.457, 6.499], [-14.126, -5.694, 6.536], [-6.055, -0.03, 6.536], [-6.055, -5.694, 6.536], [-11.725, -1.199, 7.526], [-11.725, -6.863, 7.526], [-3.653, -1.199, 7.526], [-8.454, -1.199, 7.526], [-8.454, -6.863, 7.526], [-8.454, 4.466, 7.526], [-12.518, -3.946, 8.154], [-4.447, 1.719, 8.154], [-4.447, -3.946, 8.154], [-7.659, -9.612, 8.153], [-7.659, 1.718, 8.153], [-7.659, -3.947, 8.153], [-10.09, -2.731, 8.971], [-10.09, -8.396, 8.971], [-2.019, -2.731, 8.971], [-6.054, -6.23, 9.076], [-14.125, -6.23, 9.076], [-6.054, -0.566, 9.076], [-8.049, -5.694, 9.234], [-8.049, 5.636, 9.234], [-8.049, -0.029, 9.234], [-12.13, -5.694, 9.233], [-4.059, -0.029, 9.233], [-4.059, -5.694, 9.233], [-10.09, -5.135, 9.326], [-2.018, 0.529, 9.326], [-10.09, 0.529, 9.326], [-14.125, -2.891, 9.602], [-6.054, 2.774, 9.602], [-6.054, -2.891, 9.602], [-11.69, -1.675, 10.446], [-11.69, -7.339, 10.446], [-3.618, -1.675, 10.446], [-8.489, -1.675, 10.446], [-8.489, -7.339, 10.446], [-8.489, 3.99, 10.446], [-12.491, -4.517, 11.001], [-4.437, 1.147, 10.986], [-4.432, -4.517, 10.992], [-7.675, -10.182, 10.99], [-7.676, 1.146, 10.996], [-7.69, -4.516, 10.992], [-10.083, -0.06, 11.838], [-10.094, -5.705, 11.838], [-2.021, -0.051, 11.838], [-6.055, -7.966, 12.018], [-6.059, 3.36, 12.027], [-6.049, -2.313, 12.039], [-8.082, -2.851, 12.198], [-8.081, -8.506, 12.172], [-8.082, 2.816, 12.176], [-12.102, -2.844, 12.195], [-4.036, 2.815, 12.173], [-4.017, -2.847, 12.174], [-10.094, -3.367, 12.381], [-10.093, -9.039, 12.317], [-10.084, 2.286, 12.344], [-14.123, -5.587, 12.432], [-6.048, 0.072, 12.445], [-6.069, -5.589, 12.432], [-11.724, -1.101, 13.269], [-11.725, -6.764, 13.271], [-3.656, -1.111, 13.274], [-8.441, -1.103, 13.276], [-8.477, -6.775, 13.283], [-8.451, 4.559, 13.266], [-12.513, -3.967, 13.966], [-4.454, 1.674, 13.909], [-4.409, -3.973, 13.938], [-7.664, -9.622, 13.923], [-7.695, 1.677, 13.962], [-7.657, -3.999, 13.921], [-10.121, -2.856, 14.86], [-10.106, -8.499, 14.765], [-10.052, 2.78, 14.823], [-6.077, -6.116, 14.838], [-14.127, -6.106, 14.84], [-6.035, -0.452, 14.868], [-8.165, -5.759, 15.001], [-8.15, 5.598, 14.961], [-8.135, -0.142, 15.006], [-12.05, -5.776, 14.995], [-3.936, -0.092, 14.988], [-12.035, -0.09, 14.971], [-10.111, -5.153, 15.135], [-2.013, 0.539, 15.076], [-10.076, 0.456, 15.131], [-6.088, -8.409, 15.346], [-6.083, 2.908, 15.314], [-5.996, -2.762, 15.285], [-11.982, -1.833, 15.98], [-11.968, -7.601, 15.928], [-3.714, -1.842, 16.001], [-8.197, -1.975, 15.929], [-8.354, -7.532, 15.999], [-8.273, 3.869, 15.99], [-16.1, 3.158, 17.896], [-14.13, 0.906, 18.28], [-12.228, -1.248, 17.926], [-10.432, -3.199, 18.563], [-16.667, 0.532, 18.441], [-14.709, -1.683, 18.587], [-12.991, -3.792, 18.47], [-19.196, -0.082, 18.477], [-17.204, -2.083, 17.929], [-15.593, -4.323, 18.376], [-13.768, -6.306, 18.464], [-19.877, -2.539, 17.879], [-18.179, -4.654, 18.247], [-16.45, -6.878, 17.949], [-14.473, -8.83, 18.557], [-20.752, -5.128, 18.389], [-19.147, -7.261, 17.943], [-17.129, -9.385, 18.449], [-23.338, -5.691, 18.453], [-21.652, -7.804, 18.587], [-19.672, -9.956, 18.378], [-9.775, -0.6, 18.527], [-9.336, -2.165, 20.76], [-15.567, 1.469, 20.726], [-13.742, -0.586, 20.758], [-11.936, -2.646, 20.701], [-18.121, 0.912, 20.757], [-16.331, -1.156, 20.619], [-14.49, -3.218, 20.755], [-12.63, -5.276, 20.753], [-18.873, -1.68, 20.672], [-17.06, -3.718, 20.685], [-15.23, -5.775, 20.717], [-13.345, -7.834, 20.742], [-19.591, -4.213, 20.704], [-17.771, -6.288, 20.504], [-15.984, -8.309, 20.682], [-22.162, -4.729, 20.726], [-20.324, -6.789, 20.642], [-18.551, -8.834, 20.724], [-16.698, -10.896, 20.755], [-22.955, -7.286, 20.776], [-13.028, 1.953, 20.699], [-11.207, -0.086, 20.73], [-15.959, 2.991, 22.966], [-14.125, 0.931, 22.966], [-12.291, -1.129, 22.966], [-10.456, -3.189, 22.966], [-16.693, 0.416, 22.966], [-14.859, -1.644, 22.966], [-13.024, -3.704, 22.966], [-19.261, -0.099, 22.966], [-17.427, -2.159, 22.966], [-15.592, -4.219, 22.966], [-13.758, -6.278, 22.966], [-19.995, -2.674, 22.966], [-18.161, -4.734, 22.966], [-16.326, -6.793, 22.966], [-14.492, -8.853, 22.966], [-20.729, -5.248, 22.966], [-18.894, -7.308, 22.966], [-17.06, -9.368, 22.966], [-23.297, -5.764, 22.966], [-21.463, -7.823, 22.966], [-19.628, -9.883, 22.966], [-9.722, -0.614, 22.966], [-9.356, -2.159, 25.337], [-15.592, 1.446, 25.337], [-13.758, -0.614, 25.337], [-11.924, -2.674, 25.337], [-18.161, 0.931, 25.337], [-16.326, -1.129, 25.337], [-14.492, -3.189, 25.337], [-12.657, -5.248, 25.337], [-18.894, -1.644, 25.337], [-17.06, -3.704, 25.337], [-15.226, -5.764, 25.337], [-13.391, -7.823, 25.337], [-19.628, -4.219, 25.337], [-17.794, -6.278, 25.337], [-15.959, -8.338, 25.337], [-22.196, -4.734, 25.337], [-20.362, -6.793, 25.337], [-18.528, -8.853, 25.337], [-16.693, -10.913, 25.337], [-22.93, -7.308, 25.337], [-13.024, 1.961, 25.337], [-11.19, -0.099, 25.337]]}, "notes_on_the_results": {"warnings": ["To fit the cell, the film's area is enlarged by over 5%. The metal's surface energy is that strained film's. The comparison with measurements used unstrained ones, so it doesn't test this one.", "The work to part, the contact angle and any cap on the work of adhesion are the strained film's too. A thick film or a drop would shed the strain, and its values would need a less strained cell."]}, "run_times": ["search of a film's placings with PET-MAD (208 atoms): 152 s on 16 vCPUs (Intel Xeon).", "r²SCAN+rVV10 relaxation of a slab, 5 runs (88 to 208 atoms): 55 to 1,370 s each on 16 vCPUs (AMD EPYC, Intel Xeon).", "r²SCAN+rVV10 levels of a slab (208 atoms): 260 s on 16 vCPUs (Intel Xeon).", "r²SCAN+rVV10 relaxation of a metal's crystal and slab, 4 runs (2 to 8 atoms): 11 to 70 s each on 16 vCPUs (AMD EPYC, Intel Xeon)."]}